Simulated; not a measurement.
{"formula": "SrRh2", "space_group": "Fd-3m", "property": "electron–phonon coupling and superconductivity", "method": {"name": "An attempt at harmonic phonons and their coupling to the electrons by linear response in r²SCAN, without spin–orbit coupling, and then at the isotropic Eliashberg equations, with an assumed μ* of 0.13, the conventional value (arXiv:cond-mat/9604124), which we take at the phonons' root mean square energy", "program": "dft", "known_error": "In our tests on 39 superconductors it gave 0.3 to 5.5 times the measured transition temperature, and typically 1.3 times, on 20 its λ was typically 1.5 times the value inferred from experiment, and a few metals that hardly superconduct, or don't, got transitions of up to 12 K."}, "notes": ["The DFT code relaxed the crystal again in r²SCAN, where its volume is the same. Linear response gave its harmonic phonons and their coupling to the electrons, on a mesh that stands for a supercell 13 Å wide. The electrons' smearing of 0.4 eV, with which the phonons were calculated, can hide a weak charge-density wave. For the sums over the Fermi surface, the phonons and their coupling were interpolated onto a much denser mesh."], "caution": "Some of these results are doubtful; see the notes after them.", "values": {"electron_phonon_coupling_lambda": null, "superconducting_temperature_K": null}, "structure": {"origin_choice": 2, "cell": {"a": 7.694}, "sites": [["Sr", "8a", 0.125, 0.125, 0.125], ["Rh", "16d", 0.5, 0.5, 0.5]], "relaxed_in": "r²SCAN", "starting_structure": "a measured one from the Crystallography Open Database"}, "measured": ["The measured electron–phonon coupling is 0.71, by McMillan's formula (quoted by Talantsev, arXiv:2212.02396, 2022).", "The measured superconducting critical temperature is 5.41 K, by heat capacity, on a polycrystal (Gutowska et al., arXiv:2108.03692, 2021).", "The measured Sommerfeld coefficient is 27.3 mJ/K² per mole of formula units, by heat capacity, on a polycrystal (Gutowska et al., arXiv:2108.03692, 2021).", "The coupling isn't measured directly. It is fitted to a tunnelling spectrum, or worked out from the critical temperature with an assumed Coulomb repulsion.", "A measured coefficient includes the enhancement of the electrons' mass by phonons and by spin fluctuations."], "ground_state": {"method": "r²SCAN", "program": "dft", "energy_above_hull_meV_per_atom": 0, "magnetic_order": "ferromagnetic"}, "notes_on_the_results": {"notes": ["No value is given. The ground state has moments, which a run in PBEsol didn't keep, and this calculation is of the crystal without them.", "The run's numbers follow all the same. They may be far off.", "Coupling: λ = 2.50, with 1.40 states per eV per atom at r²SCAN's Fermi level. The density of states is averaged over much less than 0.1 eV, and a mean over that range differs from it. The phonons that couple have a logarithmic mean of 8.3 meV and a root mean square of 9.5 meV, so λ⟨ω²⟩ = 226 meV². That product goes inversely as the mass of the atoms that move, so it weighs light atoms most, and compares the strength of scattering only between crystals of like masses. The highest phonon is 26.4 meV.", "Phonons under 7.8 meV give half of λ. By wavevector, the 43% of the zone that couples most strongly gives half. The three lowest of the 18 branches give 66%. By the atoms that move, Sr gives 0.53 and Rh gives 1.98.", "Transition: the isotropic Eliashberg equations give 17.8 K with an assumed repulsion of μ* = 0.13 at the phonons' root mean square energy, 19.4 K with 0.10 and 16.3 K with 0.16. McMillan's formula gives 15.0 K, and Allen and Dynes's 18.1 K.", "The anisotropic equations, which let the gap vary over the Fermi surface as it can in a clean crystal, and follow the density of states away from the Fermi level, give 17.9 K. At a quarter of that temperature, the middle 90% of the states at the Fermi level have gaps of 3.65 to 4.40 meV, a spread of 18% of their mean.", "The coupling makes the electrons 1 + λ = 3.50 times as heavy, and with that their heat capacity over the temperature is γ = 34.70 mJ/(mol K²) per formula unit. The bands alone give a plasma energy of E = 4.5 eV and a Fermi speed of v = 0.32 × 10⁶ m/s, in the mean over directions. Without defects, the London penetration depth is then ħc√(1 + λ)/E = 83 nm. Mitrović's fit gives a superconducting gap of Δ = 3.86 meV for the isotropic transition, and so a coherence length of ħv/(πΔ(1 + λ)) = 4.98 nm.", "With an eighth of the points on the mesh for the Fermi surface, λ comes out 2% lower, and the transition 0.3 K lower. The full mesh's density of states is within 3% of the converged one. The phonons' own mesh wasn't refined. At q = (0.5, 0.5, 0.5) in the reciprocal axes of the cell that is given, where a distortion would double the primitive cell, the phonons are merely interpolated, so an instability there could be missed.", "Its λ is over 1.3, and one so large is often overstated. In our test, three compounds with one got about two to four times the λ that measurements give. The Fermi level lies on a narrow peak, where the density of states is 34% above its mean over about 0.2 eV either way. The smeared phonons don't feel that peak, and scattering would wash it out, so λ may be too high. Spin fluctuations are left out, and if they are strong here they would lower the transition, or remove it.", "The remaining notes are on the crystal's structure and ground state.", "DFT often gives a metal weak moments that the real one lacks, so this one's may not be real."]}, "run_times": {"this_property": ["r²SCAN single point, 2 runs (6 atoms): 5 s (5×5×5 k-mesh) and 6 s (9×9×9 k-mesh) on 4 vCPUs (AMD EPYC).", "r²SCAN relaxation (6 atoms, 7×7×7 k-mesh, 4 steps): 7 s on 4 vCPUs (AMD EPYC).", "r²SCAN DFPT electron–phonon coupling with its ground state, Boltzmann resistivity and Eliashberg equations (6 atoms, 432 k-points, 16-point q-mesh, 8,192-point fine k- and q-mesh): 9.2 min on 16 vCPUs (AMD EPYC).", "Together these used 2.5 vCPU-hours."]}}